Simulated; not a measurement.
{"material": "amorphous SiO₂/largely crystalline HfO₂ with an oxide layer of 75% Sr and 25% Zr", "family": "dipole layers between amorphous silica and largely crystalline hafnia", "design": {"dopant": "Sr", "codopant": "Zr", "share": 25}, "added_cations_1e14_per_cm2": {"Sr": 5.44, "Zr": 1.81}, "method": "Learned potentials made this structure. NEP89 quenched the two films, and PET-MAD relaxed them, and then, with every mass set to 25 u, melted the middle of the stack at 5000 K, held it at 3200 K for 4.5 ps, cooled it to 1400 K in 9 ps and then to 100 K, and relaxed it. r²SCAN at 500 eV (PAW, Γ point, dipole correction) then relaxed it for up to 12 steps, towards 0.12 eV/Å. Atoms tagged 0 stayed where the potentials put them, and those tagged 2 moved as one body. The undoped stacks' and crystalline oxides' values were calculated beforehand in the DFT code, with the same PAW files. A threshold shift is the vacuum step of a blank, which is the same stack with a layer of HfO₂, less this stack's.", "check_against_measurements": "This method missed its check: for six elements, differences between mean shifts were 0.32 V off, where 0.25 was allowed and predicting no change gives 0.44. That supports a large change's direction, and not its size. The other quantities are unchecked. Measured with Sr alone, in other stacks: the most negative of five caps of unknown dose (Kirsch et al., Applied Physics Letters, 2008), whose shifts were 0.25 to 0.6 V in size (Sivasubramani et al., VLSI Symposium 2007). No measured shift was compared for Zr.", "limits": "There is no silicon channel, gate metal or fixed charge, and the layer was put at the interface by hand. The potentials have no explicit long-range electrostatics. PET-MAD's energies favour large dipoles more than r²SCAN's do, so it probably exaggerates differences between layers. The slab's free faces can set its gap. The melt's height is fixed by an assumed volume for each oxide, which the added thickness mostly repeats.", "note": "This is one small glass. Its step scatters from glass to glass by 0.6 to 1.2 V, depending on the layer, so only the mean of many is a prediction. A state's shares are as the DFT code divides it among the atoms, and another division would give other shares.", "zero_of_the_shifts": "The blank only adds HfO₂ to HfO₂, which should shift nothing, yet its vacuum step lies 0.26 ± 0.05 V from that of the stack with no layer, for an unknown cause. So the zero of these shifts is unsure by about that much, and those from the blank were mostly more negative than the measured ones.", "threshold_shift_of_all_cells_V": {"mean": -1.057, "standard_error": 0.075, "cells": 128, "mean_from_the_stack_with_no_layer": -0.793}, "r2SCAN": {"vacuum_step_hafnia_less_silica_eV": 0.109, "slab_gap_eV": 3.496, "highest_filled_state_shares": {"Si": 0.01, "O": 0.94, "Hf": 0.02, "Sr": 0.02, "Zr": 0.01}, "lowest_empty_state_shares": {"Si": 0.3, "O": 0.63, "Hf": 0.0, "Sr": 0.07, "Zr": 0.0}, "threshold_shift_V": -2.131, "largest_force_left_eV_per_angstrom": 0.052, "dopants": {"Sr": {"effective_coordination_number": 4.76, "oxygen_bond_angstrom": 2.512, "share_of_its_oxygens_on_Si": 0.68, "share_of_its_oxygens_on_Hf": 0.36}, "Zr": {"effective_coordination_number": 4.58, "oxygen_bond_angstrom": 2.071, "share_of_its_oxygens_on_Si": 0.3, "share_of_its_oxygens_on_Hf": 0.6}}, "Si_O_Si_bridges": 42, "oxygens_on_one_Si": 12, "O_O_bonds": 0}, "structure_from_the_learned_potentials": {"cell_angstrom": [10.5, 10.5, 29.0], "elements": "Si O Si O Si O Si Si O O O Si O Si O O O Si O O O O Si O Si O O O O Si O O O O O O Si Si Si Si Si O O O O O Si O O O O O O O O O Si O O O Si Si O O O Si O Si O O Si Si O O Hf Hf O O Hf O Hf O O O O Hf Hf O Hf O Hf O O Hf O O O O O Hf O Hf O O O O Hf O O O O Hf O O Hf O O Hf Hf O O Hf O Hf Hf O Hf O O O Hf O O O Hf O O O O O O Hf Hf O O O O O Sr Sr O Sr O O O O O Sr Sr Zr Sr Zr", "tags": "010100001111110111111101100110010010111010000111100000100001010011010010121221122121122112221112211121211111221211112211122212121221221222121222111111111111111111", "positions_angstrom": [[3.743, 9.258, 7.176], [6.266, 4.668, 9.437], [0.996, 9.025, 6.334], [5.291, 1.595, 16.17], [5.669, 6.847, 7.342], [3.729, 0.395, 7.389], [1.188, 6.043, 6.015], [9.689, 3.949, 5.784], [7.546, 9.006, 11.46], [7.352, 7.773, 15.922], [9.458, 7.667, 14.351], [8.77, 1.32, 9.276], [1.714, 7.141, 9.956], [1.997, 5.486, 10.083], [6.398, 7.084, 8.767], [6.975, 7.354, 13.44], [2.858, 3.243, 13.387], [8.002, 6.96, 14.662], [0.532, 4.782, 9.756], [9.066, 10.362, 10.014], [3.996, 10.416, 18.104], [2.427, 2.108, 10.918], [3.985, 4.706, 6.136], [1.148, 0.608, 12.505], [3.029, 3.377, 11.826], [5.349, 4.508, 5.211], [6.988, 3.467, 7.044], [8.695, 2.544, 10.256], [4.549, 3.507, 11.075], [10.188, 5.199, 8.449], [9.614, 4.097, 7.411], [3.713, 10.448, 11.832], [8.946, 6.193, 8.734], [3.477, 3.138, 6.375], [1.628, 8.188, 14.093], [4.702, 2.614, 8.456], [6.297, 1.575, 14.873], [6.802, 7.58, 11.862], [4.723, 3.954, 9.512], [4.295, 1.884, 7.072], [10.319, 1.027, 13.317], [2.595, 9.152, 6.027], [4.532, 5.652, 7.387], [8.241, 4.316, 5.078], [0.747, 9.041, 7.945], [3.324, 4.864, 9.297], [0.128, 8.701, 13.807], [7.531, 6.346, 11.026], [10.121, 8.846, 12.19], [8.18, 1.117, 6.04], [0.695, 7.567, 5.668], [9.844, 1.242, 8.049], [0.072, 10.287, 5.846], [0.232, 5.026, 5.197], [1.707, 9.941, 10.229], [2.716, 5.594, 5.611], [6.854, 4.629, 5.893], [5.634, 1.477, 6.26], [7.288, 1.22, 8.451], [8.926, 0.643, 12.468], [9.772, 1.103, 6.398], [8.974, 9.804, 11.527], [5.046, 8.304, 6.839], [3.22, 8.6, 8.569], [5.28, 7.899, 11.568], [7.364, 5.95, 9.453], [6.85, 6.189, 6.403], [1.721, 8.649, 9.25], [0.929, 5.877, 7.626], [10.278, 2.436, 5.6], [2.291, 0.526, 11.373], [7.044, 1.832, 6.955], [2.014, 7.384, 18.291], [3.036, 3.047, 21.909], [5.433, 1.243, 18.184], [1.787, 6.539, 23.495], [5.89, 4.794, 23.919], [6.931, 8.124, 19.531], [3.072, 10.22, 19.811], [0.64, 4.79, 23.922], [1.787, 3.042, 23.495], [4.291, 1.385, 20.214], [8.285, 3.041, 21.91], [6.914, 1.158, 19.735], [6.936, 3.092, 18.062], [9.699, 8.29, 22.391], [7.037, 3.042, 23.496], [3.886, 8.363, 20.281], [2.886, 3.101, 19.702], [0.642, 8.29, 23.916], [4.449, 8.294, 22.391], [5.564, 10.043, 22.106], [4.262, 4.769, 20.231], [5.663, 4.728, 18.466], [1.759, 1.428, 20.223], [0.642, 1.292, 23.918], [8.284, 6.545, 21.909], [9.431, 1.241, 20.338], [7.171, 6.169, 17.986], [5.992, 7.91, 17.483], [3.083, 4.795, 23.868], [8.203, 6.45, 19.73], [0.313, 6.538, 22.106], [4.277, 3.112, 18.204], [1.431, 2.809, 18.161], [9.835, 6.458, 18.473], [7.936, 9.888, 19.669], [1.819, 4.929, 19.513], [0.315, 3.042, 22.105], [3.033, 10.041, 21.908], [9.373, 10.108, 18.217], [9.7, 4.79, 22.392], [8.167, 5.351, 14.627], [5.964, 4.683, 16.363], [0.293, 1.209, 18.882], [2.313, 5.663, 15.75], [8.334, 1.295, 23.867], [1.786, 10.04, 23.493], [0.165, 8.314, 18.369], [9.841, 4.54, 16.514], [6.636, 9.91, 17.793], [9.7, 1.292, 22.392], [5.891, 1.292, 23.921], [7.035, 6.543, 23.494], [8.043, 2.923, 19.815], [3.084, 8.292, 23.866], [3.178, 6.514, 19.721], [3.084, 1.294, 23.861], [9.429, 8.323, 20.226], [8.331, 4.793, 23.864], [4.449, 4.793, 22.392], [9.501, 4.612, 20.175], [8.335, 8.292, 23.868], [8.284, 10.044, 21.91], [0.11, 4.479, 18.374], [5.563, 3.042, 22.107], [3.034, 6.542, 21.909], [5.892, 8.295, 23.918], [6.972, 4.721, 20.053], [0.311, 10.041, 22.106], [5.894, 2.69, 13.803], [4.452, 1.292, 22.39], [7.038, 10.042, 23.496], [5.563, 6.544, 22.104], [2.257, 4.864, 11.565], [6.47, 0.052, 14.384], [1.315, 9.896, 18.912], [0.479, 8.416, 16.468], [8.375, 10.094, 15.95], [4.637, 9.11, 13.803], [7.795, 2.115, 15.468], [4.036, 3.662, 15.422], [9.431, 2.752, 18.341], [4.334, 8.126, 16.129], [10.316, 10.251, 14.409], [4.62, 6.522, 18.31], [10.134, 2.541, 13.714], [0.619, 4.688, 14.339], [7.861, 3.094, 12.428], [2.352, 7.521, 16.157], [5.291, 9.818, 10.198], [7.853, 3.978, 16.271]]}, "structure_after_r2SCAN": {"cell_angstrom": [10.5, 10.5, 29.0], "elements": "Si O Si O Si O Si Si O O O Si O Si O O O Si O O O O Si O Si O O O O Si O O O O O O Si Si Si Si Si O O O O O Si O O O O O O O O O Si O O O Si Si O O O Si O Si O O Si Si O O Hf Hf O O Hf O Hf O O O O Hf Hf O Hf O Hf O O Hf O O O O O Hf O Hf O O O O Hf O O O O Hf O O Hf O O Hf Hf O O Hf O Hf Hf O Hf O O O Hf O O O Hf O O O O O O Hf Hf O O O O O Sr Sr O Sr O O O O O Sr Sr Zr Sr Zr", "tags": "010100001111110111111101100110010010111010000111100000100001010011010010121221122121122112221112211121211111221211112211122212121221221222121222111111111111111111", "positions_angstrom": [[3.743, 9.258, 7.176], [6.238, 4.649, 9.375], [0.996, 9.025, 6.334], [5.311, 1.027, 15.921], [5.669, 6.847, 7.342], [3.729, 0.395, 7.389], [1.188, 6.043, 6.015], [9.689, 3.949, 5.784], [7.707, 8.776, 11.511], [7.635, 7.223, 15.822], [9.621, 7.142, 14.043], [8.775, 1.214, 9.287], [1.728, 7.099, 9.942], [1.997, 5.446, 10.081], [6.398, 7.084, 8.767], [7.045, 6.966, 13.404], [2.807, 3.072, 13.306], [8.167, 6.467, 14.481], [0.53, 4.754, 9.74], [9.006, 10.193, 9.941], [3.975, 9.864, 17.824], [2.387, 2.006, 10.872], [3.985, 4.706, 6.136], [1.414, 0.351, 12.622], [3.01, 3.276, 11.764], [5.349, 4.508, 5.211], [6.988, 3.467, 7.044], [8.716, 2.362, 10.347], [4.515, 3.459, 11.042], [10.188, 5.199, 8.449], [9.614, 4.097, 7.411], [3.828, 10.342, 11.627], [8.946, 6.193, 8.734], [3.477, 3.138, 6.375], [1.796, 7.784, 13.896], [4.702, 2.614, 8.456], [6.283, 1.095, 14.605], [6.877, 7.399, 11.883], [4.712, 3.937, 9.502], [4.295, 1.884, 7.072], [10.516, 0.652, 13.367], [2.595, 9.152, 6.027], [4.532, 5.652, 7.387], [8.241, 4.316, 5.078], [0.747, 9.041, 7.945], [3.312, 4.841, 9.274], [0.275, 8.271, 13.652], [7.565, 6.205, 10.984], [10.3, 8.575, 12.031], [8.18, 1.117, 6.04], [0.695, 7.567, 5.668], [9.844, 1.242, 8.049], [0.072, 10.287, 5.846], [0.232, 5.026, 5.197], [1.648, 9.897, 10.218], [2.716, 5.594, 5.611], [6.854, 4.629, 5.893], [5.634, 1.477, 6.26], [7.288, 1.22, 8.451], [9.174, 0.372, 12.415], [9.772, 1.103, 6.398], [9.128, 9.563, 11.449], [5.046, 8.304, 6.839], [3.22, 8.6, 8.569], [5.381, 7.812, 11.569], [7.353, 5.907, 9.421], [6.85, 6.189, 6.403], [1.728, 8.614, 9.246], [0.929, 5.877, 7.626], [10.278, 2.436, 5.6], [2.374, 0.419, 11.322], [7.044, 1.832, 6.955], [2.087, 6.875, 18.093], [3.058, 2.462, 21.656], [5.448, 0.647, 17.951], [1.809, 5.954, 23.242], [5.912, 4.209, 23.666], [7.004, 7.497, 19.219], [3.09, 9.635, 19.553], [0.663, 4.205, 23.669], [1.81, 2.456, 23.242], [4.321, 0.795, 19.946], [8.307, 2.456, 21.656], [6.948, 0.565, 19.48], [6.948, 2.501, 17.828], [9.721, 7.704, 22.138], [7.059, 2.457, 23.243], [3.943, 7.797, 20.028], [2.916, 2.522, 19.454], [0.665, 7.705, 23.663], [4.472, 7.708, 22.138], [5.586, 9.458, 21.853], [4.302, 4.183, 19.982], [5.695, 4.133, 18.279], [1.784, 0.852, 19.962], [0.664, 0.707, 23.665], [8.306, 5.96, 21.656], [9.461, 0.659, 20.068], [7.308, 5.454, 17.732], [6.11, 7.294, 17.23], [3.106, 4.21, 23.614], [8.282, 5.846, 19.494], [0.335, 5.953, 21.853], [4.308, 2.541, 17.956], [1.474, 2.242, 17.907], [9.945, 5.893, 18.298], [7.978, 9.3, 19.418], [1.885, 4.369, 19.254], [0.337, 2.457, 21.852], [3.056, 9.456, 21.655], [9.397, 9.535, 17.944], [9.722, 4.205, 22.139], [8.283, 4.854, 14.387], [6.003, 4.148, 16.121], [0.328, 0.642, 18.617], [2.398, 5.164, 15.637], [8.356, 0.71, 23.614], [1.808, 9.455, 23.24], [0.194, 7.76, 18.104], [9.89, 4.088, 16.326], [6.645, 9.328, 17.55], [9.722, 0.707, 22.138], [5.914, 0.707, 23.668], [7.058, 5.958, 23.241], [8.077, 2.328, 19.573], [3.106, 7.707, 23.613], [3.247, 5.949, 19.484], [3.106, 0.709, 23.608], [9.454, 7.767, 19.972], [8.353, 4.208, 23.611], [4.472, 4.208, 22.139], [9.537, 4.017, 19.929], [8.357, 7.707, 23.614], [8.306, 9.458, 21.657], [0.171, 3.916, 18.154], [5.586, 2.457, 21.854], [3.057, 5.957, 21.656], [5.915, 7.71, 23.665], [7.004, 4.125, 19.847], [0.333, 9.456, 21.852], [5.815, 2.162, 13.517], [4.474, 0.707, 22.137], [7.06, 9.457, 23.243], [5.585, 5.959, 21.851], [2.243, 4.775, 11.544], [6.505, -0.422, 14.1], [1.334, 9.337, 18.65], [0.561, 7.812, 16.212], [8.344, 9.643, 15.713], [4.438, 8.844, 13.66], [7.764, 1.712, 15.16], [4.022, 3.136, 15.325], [9.45, 2.204, 18.063], [4.486, 7.589, 15.907], [10.439, 9.779, 14.338], [4.714, 5.95, 18.084], [10.3, 2.118, 13.885], [0.662, 4.348, 14.207], [7.998, 2.792, 12.609], [2.486, 7.011, 16.012], [5.616, 9.796, 10.264], [7.897, 3.506, 16.156]]}, "run_times": ["melt and quench of 2 cells with the learned potential PET-MAD, 64 runs (162 atoms): 3,407 to 6,170 s each on 4 vCPUs (AMD EPYC).", "r²SCAN relaxation, 128 runs (162 atoms): 111 to 1,262 s each on 16 vCPUs (AMD EPYC, Intel Xeon).", "HSE06 single point, 4 runs (162 atoms): 439 to 702 s each on 16 vCPUs (AMD EPYC)."]}